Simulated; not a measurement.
{"film": "amorphous InGaZnO₄", "defect": "one added H", "method": "Plane-wave PAW DFT in VASP 6.6.1, with the potentials In_d, Ga_d_GW, Zn, O and H, at 450 eV, in a periodic amorphous cell of about 72 metal atoms, made self-consistent at the one k-point (¼, ¼, ¼). Each run begins with a rough one in PBEsol, which in a charged cell gives a BRMIX warning, as it starts from neutral atoms. Every run is a single point at a structure that r²SCAN relaxed in our DFT code, in a cell that a learned potential had quenched. A defect's structure is a minimum from a search about one site. It needn't be the lowest there, nor its charge the stable one. The cell has one defect for about 100 O, and a uniform background cancels any charge. Its O are matched to the perfect film's by the least movement, which also names any vacant site, and a distance from the defect is from the nearest of that site and its H. r²SCAN and LAK are meta-GGAs, and HSE06 is a screened hybrid. A shift is a core electron's binding energy, as XPS sees it, less its element's mean in the perfect cell. An initial-state shift has no hole, and is that of the depth of r²SCAN's 1s level, for the metals too. A shift with the hole comes from the cost in total energy of taking an electron from one atom's O 1s, In 3d, Ga 2p or Zn 2p shell and out of the cell, while the valence electrons relax, without spin, and the atoms and the other core electrons are held. That cost less the 1s level's depth is set against its mean over eight O, or two atoms of that metal, drawn at random from the perfect cell, and the difference is added to the initial-state shift. A defect's cell is aligned with the perfect one on the levels of the half of the atoms that lie furthest from the defect. The atoms described are any hydroxyl's O, the nearest metal to any H on metal and, where electrons are trapped, the nearby metal or pair of metals whose spheres gain most s electrons in r²SCAN. Beside an H, those must also match the metals that hold the electrons in our DFT code. If that leaves no O or no metal, the most changed one is added, which is that within 4 Å whose 1s level the defect moves most, up or down. In, Ga and Zn count as bonded to O within 2.65, 2.35 and 2.5 Å, and to H within 2.45, 2.2 and 2.25, and H to O within 1.3.", "film's_making": "The film is modelled by 8 cubic, periodic and stoichiometric cells of 168 atoms, with no surface and no hydrogen of their own. A learned potential cooled each from a melt, at 10 K/ps from 1,900 to 700 K, at no pressure. r²SCAN relaxed the cells to zero pressure, though a cube keeps a shear stress of about 1 GPa, and aged them: it put a vacancy (neutral, and +2) or a proton at each O, or a hydride beside each metal atom, relaxed, undid that and relaxed again, and kept any form that was over 0.04 eV lower with no O–O or metal–metal bond. A wider search can still find lower ones. A sputtered or ALD film isn't made so, and its structure may differ.", "known_errors": "An initial-state shift can have the wrong sign beside a defect: in our first 450 or so defects, r²SCAN's hole added 0.4 to 1.0 eV at a hydroxyl, and took 0.3 to 1.0 eV from a metal with trapped electrons, 0.2 ± 0.1 from a hydride's metal and 0.1 ± 0.2 from an O beside a vacancy. Beside a charged defect that was alone, with no free carriers, the shifts would be roughly 0.2 eV higher for each positive charge and lower for each negative one, which can be 100% of them, and that isn't added. The few drawn atoms leave the zero of the shifts with a hole unsure by about 0.04 eV, or 8% of a shift of 0.5 eV. In five defects' cells, a cutoff of 600 eV or four k-points moved r²SCAN's shifts by at most 0.01 eV, or 2% of their mean size. Between gases, such shifts were within about 5% of those of PySCF with all electrons, though each metal had only two or three gases. No larger cell was tried, and no second code has repeated a film.", "lab_check": "Against hydroxyls' measured O 1s shifts in eight crystalline hydroxides and oxyhydroxides, r²SCAN's were 14% (0.16 eV) off on average, mostly too small, which passes our bar of 25%. LAK's and HSE06's were 12% off. In amorphous InGaZnO₄, ZnGa₂O₄ and ZnAl₂O₄, seven separations of O 1s from a metal's line, less the same in that metal's own oxide, were 92% (0.23 eV) off in r²SCAN, which misses that bar, though the sources themselves scatter by 0.1 to 0.3 eV. The shifts of metal–metal bonds in GaSe and InSe had the right sign and were 33% too small, but are too few for a test. No shift at a vacancy or a hydride was checked.", "series": "XPS shifts: added H atoms in amorphous InGaZnO₄", "cell": {"name": "cell 8, site 126", "atoms_with_no_defect": "In24 Ga24 Zn24 O96", "side_Å": 12.92, "film's_density_g/cm³": 5.84}, "charge": "−1", "hydrogen_is": "a hydroxyl", "atoms_within_4_Å_of_the_defect_or_described_below,_by_their_numbers_in_this_cell,_xyz_in_Å": "H 168: 0.00 0.00 0.00; O 128: 0.62 0.01 -0.81; O 157: -0.52 -0.45 1.42; Ga 26: 1.06 -1.38 1.52; Ga 43: 2.21 0.99 -0.69; Zn 53: 0.91 -2.12 -1.56; O 90: -2.54 -0.76 -0.86; In 3: -0.24 1.28 -2.54; O 97: 2.02 0.05 2.07; O 137: -0.72 2.47 1.52; In 7: -2.40 -1.45 1.12; O 105: 2.04 -2.25 0.14; In 1: 0.19 1.10 2.87; O 126: 2.08 2.43 0.40; O 113: -0.77 2.94 -1.36; Zn 61: 0.31 3.41 0.18; O 92: -1.24 -3.24 0.82; O 88: 2.17 1.49 -2.47; O 103: -0.39 -2.13 -2.97; O 87: 3.85 0.25 -0.40", "about_this_form": ["In r²SCAN this form's highest filled level lies over the conduction edge or within 0.3 eV of it, so in a larger cell the band may take its electrons.", "Its H is bonded as at charge +1, and metals nearby trap the two further electrons. Except in Ga-rich films with no In, such forms nearly always lie over their site's form at +1 in HSE06, even with the Fermi level at the conduction edge.", "The film doesn't go back once this defect is undone, so its changes include a lasting rearrangement."], "atoms": [{"line": "O 1s of atom 128", "is": "a hydroxyl's O", "neighbours_(and_how_many_O_each_metal_has)": "Ga at 1.88 Å (4 O), Zn at 2.28 Å (5 O), In at 2.31 Å (3 O); H at 1.021 Å", "from_the_defect_Å": 1.02, "in_the_perfect_film": "Ga at 1.86 Å (4 O), Ga at 2.09 Å (5 O), In at 2.10 Å (5 O), Zn at 2.17 Å (5 O)", "moved_from_there_Å": 0.36, "initial-state_shift_in_r²SCAN_eV": 0.76, "of_which_the_change_from_the_perfect_film_eV": 0.43, "shift_with_the_hole_eV": {"r²SCAN": 1.08, "LAK": 1.16, "HSE06": 1.05}}, {"line": "In 3d of atom 3", "is": "a metal with a share of the trapped electrons", "neighbours": "O at 2.10, 2.31 and 2.43 Å; nearest metal Zn at 2.64 Å", "from_the_defect_Å": 2.85, "in_the_perfect_film": "O at 2.08, 2.09, 2.10, 2.14 and 2.30 Å; nearest metal Zn at 3.00 Å", "moved_from_there_Å": 2.48, "s_electrons_gained_in_r²SCAN": 0.3, "initial-state_shift_in_r²SCAN_eV": 0.16, "of_which_the_change_from_the_perfect_film_eV": -0.25, "shift_with_the_hole_eV": {"r²SCAN": -0.45, "LAK": -0.48, "HSE06": -0.51}}], "other_atoms_within_4_Å": {"columns": "the atom (and its neighbours), its distance from the defect in Å, its initial-state shift in r²SCAN, and the change in that from the perfect film, in eV", "rows": ["O 157 (In2Ga, was In3Ga) 1.58 -0.43 -0.36", "Ga 26 (4 O, was 5 O) 2.31 0.09 0.04", "Ga 43 (4 O) 2.52 0.05 0.42", "Zn 53 (5 O) 2.78 0.16 0.18", "O 90 (In3, was In4) 2.78 -0.79 -1.08", "O 97 (In2Ga) 2.89 -0.57 -0.04", "O 137 (InGaZn, was In2GaZn) 2.99 -0.23 -0.77", "In 7 (6 O) 3.02 -0.43 -0.27", "O 105 (InGaZn2) 3.04 0.51 0.36", "In 1 (6 O) 3.08 -0.47 -0.26", "O 126 (Ga2Zn) 3.23 0.02 0.00", "O 113 (InGaZn) 3.33 -0.14 -0.53", "Zn 61 (4 O) 3.43 -0.07 -0.58", "O 92 (InGaZn) 3.57 -0.28 -0.01", "O 88 (InGaZn2, was GaZn2) 3.61 -0.06 0.61", "O 103 (InZn3) 3.68 -0.59 -0.09", "O 87 (In2Ga) 3.88 0.30 0.18"]}, "initial-state_shifts_in_r²SCAN_of_the_cell's_95_O_other_than_a_hydroxyl's": {"mean_change_from_the_perfect_film_of_the_11_within_4_Å_eV": -0.16, "greatest_eV": {"here": 0.9, "at_the_same_sites_in_the_perfect_film": 0.99}, "number_over_+0.8_eV": {"here": 1, "at_the_same_sites_in_the_perfect_film": 1}}, "rough_addition_to_the_shifts_beside_the_defect_if_it_were_alone,_with_no_background_or_free_carriers,_as_a_point_charge_in_the_film's_calculated_static_permittivity_eV": -0.2, "mean_seconds_for_one_hole_on_16_vCPUs,_with_the_last_two_starting_from_r²SCAN's_orbitals": {"the start in PBEsol": 310, "r²SCAN": 710, "LAK": 820, "HSE06": 3466}, "run_times": ["r²SCAN ground state, with core levels and field gradients, in VASP, 2 runs (168 to 169 atoms): 492 to 594 s each on 16 vCPUs (AMD EPYC, Intel Xeon).", "single points with a core hole in r²SCAN, then LAK, then HSE06, in VASP, 2 runs (169 atoms): 4,568 to 6,047 s each on 16 vCPUs (Intel Xeon).", "LAK ground state, with core levels and field gradients, in VASP (169 atoms): 765 s on 16 vCPUs (AMD EPYC).", "HSE06 ground state, with core levels and field gradients, in VASP (169 atoms): 4,143 s on 16 vCPUs (AMD EPYC)."]}